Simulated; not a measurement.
{"formula": "CsCu3S2", "space_group": "P-3m1", "property": "orbital make-up of the electronic states", "method": {"name": "r²SCAN+rVV10, with Löwdin's projections of the states", "program": "our DFT code", "known_error": "In our tests on 61 crystals, our DFT code and VASP agreed within 0.05 eV on a centre and 1 point on a share nine times in ten, but another choice of orbitals often changes a share by 10 to 60% of itself, and typically moves a centre by 0.1 eV, or by 0.3 for an early metal's d and 0.7 for a metal's p."}, "notes": ["Our DFT code projects the states on free atoms' orbitals, made orthogonal by Löwdin's method, and our own script averages over energy, so counts and shares are approximate.", "A shell's centre is the mean energy of the middle 80% of its filled states, over all its element's atoms, and its marks are the means around their 10% and 90% points. Its count includes its share of the bonds, so a formally empty shell has one too.", "Energies are from the valence-band top, and states are counted down to −12 eV, or −17 for Cs 5p and S 3p. A shell may have gaps between its marks, so its centre is a mean and needn't be a level. Weight in a distant band can pull a mark far out, and the centre too.", "The shares of the highest filled and the lowest empty state are means over any states that are degenerate with them. Those within 0.3 eV can differ, since a flatter band nearby can outweigh that state.", "The empty d shell of Cs isn't projected on, so the other atoms' shares take in part of that weight.", "These states are calculated without spin–orbit coupling, which would split Cs 5p.", "The remaining notes are on the crystal's structure and ground state.", "r²SCAN+rVV10 puts Cu's and Ag's filled d levels too high, so such a compound's gap is typically 0.6 to 1.1 eV too narrow, and can close."], "caution": "Some of these results are doubtful; see the notes after them.", "values": {"filled_shells": {"Cs 5p": {"electrons_per_atom": 6.0, "centre_eV": -8.42, "lower_mark_eV": -8.5, "upper_mark_eV": -8.0}, "Cu 3d": {"electrons_per_atom": 9.7, "centre_eV": -2.18, "lower_mark_eV": -3.9, "upper_mark_eV": -1.2}, "S 3p": {"electrons_per_atom": 5.0, "centre_eV": -3.5, "lower_mark_eV": -5.2, "upper_mark_eV": -1.0}}, "shares_within_0.3_eV_of_the_valence_band_top_percent": {"Cu 3d": 58, "S 3p": 33, "the rest": 10}, "shares_within_0.3_eV_of_the_conduction_band_bottom_percent": {"S 3p": 4, "Cu 3d": 2, "the rest": 94}, "shares_of_the_highest_filled_state_percent": {"Cu 3d": 57, "S 3p": 35, "the rest": 8}, "shares_of_the_lowest_empty_state_percent": {"S 3p": 2, "Cu 3d": 2, "the rest": 97}}, "structure": {"cell": {"a": 5.278, "c": 6.517}, "sites": [["Cs", "1a", 0, 0, 0], ["Cu", "3f", 0.5, 0, 0.5], ["S", "2d", "1/3", "2/3", 0.2657]], "relaxed_in": "r²SCAN+rVV10", "starting_structure": "a calculated one from the Materials Project"}, "ground_state": {"method": "r²SCAN+rVV10", "program": "our DFT code", "energy_above_hull_meV_per_atom": 15, "magnetic_order": "none"}, "notes_on_the_results": {"notes": ["The highest energy at which Cs 5p holds most of the states is −8.30 eV, and the next band begins 2.65 eV above that.", "The rest of the states lies in shells that aren't named, such as most elements' outer s, or in no orbital, as between the atoms. At the conduction-band bottom it is so large that the named shells are a poor description. Most metals' empty p shells aren't projected on, so their neighbours' counts and shares take in part of that weight."]}, "run_times": {"this_property": ["Our DFT code, r²SCAN+rVV10 single point with density of states (6 atoms, 144 k-points, 1,296-point k-mesh for the density of states): 10 s on 16 vCPUs (AMD EPYC)."]}}